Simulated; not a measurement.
{"material": "amorphous SiO₂/largely crystalline HfO₂ with an oxide layer of 50% In and 50% Li", "family": "dipole layers between amorphous silica and largely crystalline hafnia", "design": {"dopant": "Li", "codopant": "In", "share": 50}, "added_cations_1e14_per_cm2": {"In": 3.63, "Li": 3.63}, "method": "Learned potentials made this structure. NEP89 quenched the two films, and PET-MAD relaxed them, and then, with every mass set to 25 u, melted the middle of the stack at 5000 K, held it at 3200 K for 4.5 ps, cooled it to 1400 K in 9 ps and then to 100 K, and relaxed it. r²SCAN at 500 eV (PAW, Γ point, dipole correction) then relaxed it for up to 12 steps, towards 0.12 eV/Å. Atoms tagged 0 stayed where the potentials put them, and those tagged 2 moved as one body. The undoped stacks' and crystalline oxides' values were calculated beforehand in the DFT code, with the same PAW files. A threshold shift is the vacuum step of a blank, which is the same stack with a layer of HfO₂, less this stack's.", "check_against_measurements": "This method missed its check: for six elements, differences between mean shifts were 0.32 V off, where 0.25 was allowed and predicting no change gives 0.44. That supports a large change's direction, and not its size. The other quantities are unchecked. No measured shift was compared for In. No measured shift was compared for Li.", "limits": "There is no silicon channel, gate metal or fixed charge, and the layer was put at the interface by hand. The potentials have no explicit long-range electrostatics. PET-MAD's energies favour large dipoles more than r²SCAN's do, so it probably exaggerates differences between layers. The slab's free faces can set its gap. The melt's height is fixed by an assumed volume for each oxide, which the added thickness mostly repeats.", "note": "This is one small glass. Its step scatters from glass to glass by 0.6 to 1.2 V, depending on the layer, so only the mean of many is a prediction. A state's shares are as the DFT code divides it among the atoms, and another division would give other shares.", "zero_of_the_shifts": "The blank only adds HfO₂ to HfO₂, which should shift nothing, yet its vacuum step lies 0.26 ± 0.05 V from that of the stack with no layer, for an unknown cause. So the zero of these shifts is unsure by about that much, and those from the blank were mostly more negative than the measured ones.", "threshold_shift_of_all_cells_V": {"mean": -0.662, "standard_error": 0.074, "cells": 127, "mean_from_the_stack_with_no_layer": -0.394}, "r2SCAN": {"vacuum_step_hafnia_less_silica_eV": -1.155, "slab_gap_eV": 3.418, "highest_filled_state_shares": {"O": 0.95, "Si": 0.01, "Hf": 0.01, "Li": 0.01, "In": 0.03}, "lowest_empty_state_shares": {"O": 0.56, "Si": 0.06, "Hf": 0.02, "Li": 0.02, "In": 0.34}, "threshold_shift_V": -0.547, "largest_force_left_eV_per_angstrom": 0.106, "dopants": {"In": {"effective_coordination_number": 4.05, "oxygen_bond_angstrom": 2.074, "share_of_its_oxygens_on_Si": 0.86, "share_of_its_oxygens_on_Hf": 0.21}, "Li": {"effective_coordination_number": 3.1, "oxygen_bond_angstrom": 1.99, "share_of_its_oxygens_on_Si": 0.71, "share_of_its_oxygens_on_Hf": 0.5}}, "Si_O_Si_bridges": 39, "oxygens_on_one_Si": 18, "O_O_bonds": 0}, "structure_from_the_learned_potentials": {"cell_angstrom": [10.5, 10.5, 28.0], "elements": "O O O O O Si Si Si Si O Si Si O O O O O O O O Si Si O O Si Si O O O O Si O O Si Si O O Si O O Si Si Si Si O Si O O O O O O Si Si O O O Si O O O O O Si O O O O O Si O O Hf O Hf Hf Hf Hf O O O O O O O O O O O Hf O O O O O O O O O O O O O O Hf Hf Hf O O O O O Hf Hf Hf O O O O O Hf Hf Hf Hf Hf Hf O Hf O Hf Hf O O O O O Hf Hf O O Hf O O O Li Li O In In In O O Li Li O O O In O O", "tags": "0110100111100100111001010110001111000011111110111000011100000000001110012211112111212112212221211212122112122121212112121221222211221111212221121111111111111111", "positions_angstrom": [[1.5, 6.109, 8.609], [8.894, 0.715, 12.305], [7.866, 8.362, 14.2], [9.453, 1.032, 5.282], [9.744, 9.407, 15.696], [4.208, 8.184, 6.288], [9.647, 2.476, 6.077], [6.245, 8.243, 14.444], [9.378, 8.163, 14.757], [2.506, 8.663, 13.022], [7.826, 5.153, 9.38], [3.072, 6.487, 8.476], [7.533, 4.379, 7.979], [9.316, 3.259, 12.732], [8.498, 3.562, 5.664], [2.8, 2.696, 7.602], [2.141, 1.722, 9.832], [8.071, 4.032, 10.525], [4.381, 5.569, 12.369], [9.347, 2.106, 7.64], [7.524, 4.675, 6.392], [10.019, 1.774, 12.956], [7.769, 8.031, 7.721], [0.165, 3.659, 10.457], [6.704, 9.218, 7.751], [0.098, 6.822, 8.931], [5.554, 8.295, 12.932], [3.265, 4.152, 5.517], [8.193, 6.123, 6.008], [9.105, 8.671, 5.481], [9.432, 4.19, 11.406], [3.394, 1.154, 14.157], [9.088, 0.494, 9.789], [2.95, 0.922, 15.671], [9.963, 10.041, 5.794], [0.976, 9.902, 5.274], [5.645, 8.907, 6.566], [2.952, 1.328, 8.466], [4.126, 10.038, 11.082], [2.59, 3.99, 11.192], [1.581, 7.436, 13.519], [3.006, 5.541, 11.492], [8.118, 0.053, 11.039], [1.483, 2.795, 10.883], [5.577, 9.617, 15.06], [2.338, 2.895, 6.045], [8.021, 8.934, 11.214], [3.438, 6.466, 10.132], [9.294, 5.945, 9.406], [3.351, 7.867, 7.641], [0.69, 3.065, 5.913], [9.98, 10.101, 7.416], [4.397, 5.188, 6.155], [5.24, 10.432, 9.968], [5.842, 9.151, 9.147], [1.732, 6.908, 15.018], [5.934, 4.643, 5.952], [2.359, 10.478, 5.89], [3.961, 5.355, 7.724], [3.424, 9.337, 5.468], [2.252, 0.192, 7.522], [2.692, 1.472, 5.295], [4.458, 0.77, 8.73], [8.807, 7.499, 6.614], [10.143, 7.243, 7.477], [4.354, 6.725, 5.54], [10.443, 8.036, 13.402], [6.665, 6.184, 9.783], [6.565, 0.576, 10.739], [9.003, 0.622, 8.198], [7.481, 0.161, 7.768], [9.607, 5.65, 12.082], [4.024, 4.848, 22.297], [5.174, 3.096, 22.722], [8.221, 8.337, 18.657], [5.69, 3.23, 17.134], [0.445, 6.368, 16.913], [0.521, 10.198, 17.083], [10.424, 3.106, 22.726], [1.626, 10.272, 18.914], [4.161, 6.634, 18.921], [5.534, 3.303, 15.169], [2.732, 3.104, 22.672], [9.678, 4.628, 16.982], [5.494, 4.848, 20.908], [9.43, 3.087, 18.947], [9.414, 6.739, 18.338], [5.493, 8.349, 20.905], [10.42, 10.105, 22.72], [5.612, 10.032, 17.296], [7.978, 10.104, 22.671], [8.02, 8.353, 20.714], [5.495, 1.351, 20.903], [6.921, 4.91, 17.095], [2.729, 10.101, 22.668], [1.27, 8.235, 17.326], [9.755, 1.407, 17.102], [2.773, 1.356, 20.713], [4.42, 4.988, 17.033], [2.771, 8.355, 20.708], [6.931, 3.104, 18.978], [5.171, 10.1, 22.718], [5.169, 6.598, 22.72], [5.723, 6.888, 15.228], [5.58, 6.63, 17.407], [1.359, 10.106, 21.195], [3.092, 1.352, 18.632], [8.022, 4.852, 20.716], [10.42, 6.602, 22.722], [4.247, 8.302, 17.071], [7.977, 6.606, 22.671], [6.898, 8.381, 17.139], [6.612, 3.1, 21.196], [8.246, 1.336, 18.58], [1.362, 3.106, 21.197], [4.19, 10.13, 18.805], [6.9, 6.581, 19.074], [8.024, 1.355, 20.715], [6.883, 10.124, 19.057], [7.981, 3.104, 22.673], [3.049, 4.884, 18.575], [4.022, 8.349, 22.294], [9.272, 8.353, 22.299], [8.303, 4.847, 18.548], [6.608, 6.6, 21.196], [9.275, 4.852, 22.3], [2.728, 6.605, 22.664], [4.027, 1.35, 22.296], [7.085, 5.709, 13.064], [0.351, 3.108, 17.49], [6.61, 10.101, 21.196], [0.243, 8.355, 20.909], [1.659, 3.037, 19.068], [4.198, 3.036, 18.602], [1.657, 6.49, 19.032], [1.682, 4.745, 17.059], [9.276, 1.355, 22.3], [2.898, 8.294, 18.626], [0.245, 1.359, 20.909], [2.773, 4.85, 20.711], [1.357, 6.604, 21.193], [9.418, 9.912, 18.487], [4.237, 1.108, 16.711], [0.243, 4.854, 20.907], [2.785, 8.252, 15.796], [8.899, 0.797, 15.422], [0.941, 1.85, 12.094], [5.546, 4.99, 14.164], [4.142, 9.97, 13.21], [6.054, 6.732, 11.61], [6.844, 1.298, 17.076], [10.246, 1.49, 14.471], [2.452, 8.831, 11.01], [8.779, 5.294, 13.832], [1.82, 6.302, 12.331], [2.217, 9.998, 15.826], [0.4, 7.921, 10.078], [9.479, 7.59, 11.519], [9.538, 6.735, 15.451], [1.874, 1.699, 16.769]]}, "structure_after_r2SCAN": {"cell_angstrom": [10.5, 10.5, 28.0], "elements": "O O O O O Si Si Si Si O Si Si O O O O O O O O Si Si O O Si Si O O O O Si O O Si Si O O Si O O Si Si Si Si O Si O O O O O O Si Si O O O Si O O O O O Si O O O O O Si O O Hf O Hf Hf Hf Hf O O O O O O O O O O O Hf O O O O O O O O O O O O O O Hf Hf Hf O O O O O Hf Hf Hf O O O O O Hf Hf Hf Hf Hf Hf O Hf O Hf Hf O O O O O Hf Hf O O Hf O O O Li Li O In In In O O Li Li O O O In O O", "tags": "0110100111100100111001010110001111000011111110111000011100000000001110012211112111212112212221211212122112122121212112121221222211221111212221121111111111111111", "positions_angstrom": [[1.5, 6.109, 8.609], [8.85, 0.696, 12.319], [7.92, 8.092, 13.951], [9.453, 1.032, 5.282], [9.75, 9.213, 15.5], [4.208, 8.184, 6.288], [9.647, 2.476, 6.077], [6.301, 7.989, 14.234], [9.414, 7.954, 14.579], [2.54, 8.474, 12.863], [7.847, 5.137, 9.363], [3.072, 6.487, 8.476], [7.533, 4.379, 7.979], [9.309, 3.228, 12.712], [8.498, 3.562, 5.664], [2.8, 2.696, 7.602], [2.068, 1.625, 9.794], [8.067, 3.997, 10.484], [4.31, 5.361, 12.336], [9.347, 2.106, 7.64], [7.524, 4.675, 6.392], [9.995, 1.746, 12.938], [7.769, 8.031, 7.721], [0.136, 3.613, 10.432], [6.704, 9.218, 7.751], [0.104, 6.834, 8.93], [5.579, 8.097, 12.747], [3.265, 4.152, 5.517], [8.193, 6.123, 6.008], [9.105, 8.671, 5.481], [9.411, 4.153, 11.386], [3.45, 0.956, 13.94], [9.083, 0.551, 9.791], [3.039, 0.668, 15.446], [9.963, 10.041, 5.794], [0.976, 9.902, 5.274], [5.645, 8.907, 6.566], [2.952, 1.328, 8.466], [4.088, 9.974, 10.995], [2.595, 3.854, 11.059], [1.579, 7.268, 13.33], [2.984, 5.392, 11.399], [8.102, 0.067, 11.018], [1.433, 2.711, 10.835], [5.672, 9.369, 14.867], [2.338, 2.895, 6.045], [8.024, 8.959, 11.112], [3.498, 6.362, 10.103], [9.306, 5.94, 9.401], [3.351, 7.867, 7.641], [0.69, 3.065, 5.913], [9.98, 10.101, 7.416], [4.397, 5.188, 6.155], [5.232, 10.41, 9.943], [5.839, 9.136, 9.128], [1.754, 6.666, 14.802], [5.934, 4.643, 5.952], [2.359, 10.478, 5.89], [3.961, 5.355, 7.724], [3.424, 9.337, 5.468], [2.252, 0.192, 7.522], [2.692, 1.472, 5.295], [4.458, 0.77, 8.73], [8.807, 7.499, 6.614], [10.143, 7.243, 7.477], [4.354, 6.725, 5.54], [10.489, 7.92, 13.257], [6.688, 6.18, 9.701], [6.54, 0.572, 10.722], [9.003, 0.622, 8.198], [7.481, 0.161, 7.768], [9.577, 5.616, 12.05], [4.163, 4.54, 22.018], [5.313, 2.789, 22.443], [8.34, 8.03, 18.383], [5.814, 2.907, 16.875], [0.559, 6.078, 16.644], [0.621, 9.903, 16.865], [10.562, 2.798, 22.447], [1.756, 9.973, 18.66], [4.273, 6.316, 18.642], [5.675, 2.935, 14.916], [2.87, 2.796, 22.394], [9.778, 4.348, 16.677], [5.633, 4.54, 20.629], [9.547, 2.83, 18.667], [9.53, 6.432, 18.087], [5.632, 8.041, 20.626], [10.559, 9.797, 22.442], [5.725, 9.738, 17.047], [8.117, 9.796, 22.392], [8.159, 8.045, 20.435], [5.634, 1.043, 20.624], [7.027, 4.605, 16.817], [2.868, 9.793, 22.389], [1.354, 7.952, 17.081], [9.875, 1.087, 16.932], [2.912, 1.048, 20.434], [4.526, 4.679, 16.722], [2.91, 8.047, 20.43], [7.054, 2.787, 18.697], [5.31, 9.792, 22.439], [5.307, 6.29, 22.442], [5.774, 6.633, 14.999], [5.684, 6.328, 17.148], [1.498, 9.798, 20.916], [3.206, 1.062, 18.374], [8.161, 4.544, 20.437], [10.558, 6.294, 22.443], [4.338, 8.008, 16.815], [8.116, 6.298, 22.392], [7.001, 8.078, 16.87], [6.751, 2.792, 20.917], [8.363, 1.037, 18.332], [1.501, 2.798, 20.918], [4.312, 9.837, 18.552], [7.021, 6.278, 18.797], [8.162, 1.048, 20.436], [7.012, 9.821, 18.784], [8.12, 2.796, 22.394], [3.158, 4.57, 18.283], [4.16, 8.041, 22.015], [9.411, 8.045, 22.02], [8.425, 4.565, 18.261], [6.747, 6.292, 20.918], [9.414, 4.544, 22.021], [2.866, 6.297, 22.385], [4.166, 1.042, 22.018], [7.046, 5.446, 12.888], [0.443, 2.822, 17.187], [6.749, 9.793, 20.917], [0.382, 8.047, 20.63], [1.772, 2.746, 18.785], [4.32, 2.743, 18.335], [1.773, 6.178, 18.739], [1.792, 4.447, 16.766], [9.414, 1.047, 22.021], [3.007, 7.999, 18.355], [0.384, 1.051, 20.631], [2.912, 4.542, 20.432], [1.496, 6.296, 20.914], [9.552, 9.584, 18.274], [4.346, 0.819, 16.469], [0.382, 4.546, 20.628], [2.894, 7.978, 15.536], [8.896, 0.587, 15.281], [0.9, 1.784, 12.056], [5.568, 4.681, 14.022], [4.205, 9.755, 13.066], [5.929, 6.477, 11.504], [6.992, 0.984, 16.792], [10.253, 1.494, 14.457], [2.259, 8.948, 10.93], [8.743, 5.186, 13.788], [1.755, 6.132, 12.155], [2.326, 9.728, 15.584], [0.382, 7.934, 10.074], [9.367, 7.53, 11.44], [9.57, 6.521, 15.258], [1.986, 1.429, 16.53]]}, "run_times": ["melt and quench of 2 cells with the learned potential PET-MAD, 64 runs (160 atoms): 4,083 to 8,524 s each on 4 vCPUs (AMD EPYC).", "r²SCAN relaxation, 127 runs (160 atoms): 105 to 904 s each on 16 vCPUs (AMD EPYC, Intel Xeon).", "HSE06 single point, 4 runs (160 atoms): 442 to 1,433 s each on 16 vCPUs (AMD EPYC, Intel Xeon)."]}